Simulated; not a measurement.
{"material": "amorphous Si₀.₆Y₀.₄O₁.₈ on monolayer MoSe₂", "family": "amorphous insulators on monolayer channels", "design": {"channel": "MoSe2", "host": "Si", "guest": "Y", "share": 0.4, "nitrogen": 0}, "what": "one periodic stack of amorphous Si₀.₆Y₀.₄O₁.₈ and monolayer MoSe₂, with two interfaces", "formula": "Mo12Y18H8O85Se24Si27", "method": "A stack is periodic, with one perfect trigonal prismatic sheet of 12 formula units between the two faces of a film of the insulator. The film was melted and quenched alone by the learned potential PET-MAD, with every mass set to 25 u, and four hydrogens on each face, which extra anions balance (two H₂O in an oxide). Restraints kept it within 21 Å, the anions apart, and each hydrogen on an anion near its face. That potential, with D3's dispersion, laid the sheet on the film and set the stack's height. Then r²SCAN+rVV10 relaxed its atoms for up to about eight steps at Γ, and r²SCAN at one other k-point lined up the sheet and the film's middle by the potentials at their atoms. The insulator's edges are medians over 6 cells of the glass alone, which PET-MAD quenched and r²SCAN relaxed. They are from PBE0 with 1/ε∞ of exact exchange, in one snapshot of PET-MAD's zero-point and 300 K vibrations. The sheet is cut from the 2H crystal, as r²SCAN+rVV10 relaxes that. Its edges are the free sheet's in HSE06, each moved as spin–orbit coupling moves r²SCAN's. The code is our DFT code, but for the crystal, the spin–orbit shifts and the glass's ε∞, which are VASP's.", "check_against_measurements": {"summary": "This method failed its check, against 20 barriers for holes by photoemission on MoS₂ and WS₂ of one or more layers. A change of insulator was 1.31 eV off (root mean square), where 0.5 was allowed and predicting no change gives 1.28. The values were 1.0 eV off, and the worst, one each of TiO₂ and ZnO, 2.5 eV. Three changes of channel on silica were 0.95 eV off, against 0.57. Six conduction edges by internal photoemission were from 0.4 eV too low to 1.4 eV too high. These figures are from before hydrogen was tethered to the anions in the melt. The channel's gap, which the barrier for electrons subtracts, is unchecked, as are the density, the permittivity and the bonds.", "properties": {}}, "caveats": ["The barriers rest on the dipoles of the film's faces, which the potential and the assumed amount of hydrogen set, and the standard errors leave that out. The potential feels no long-range field, and nothing keeps a film unpolarised. So a stack's barriers are for the film's middle, between faces whose own can differ by 2 eV. An insulator that is grown on a sheet may meet it quite differently, and its screening of the sheet's gap isn't included.", "A stack has a gap if r²SCAN gives it over 0.3 eV at its one k-point. The others are averaged in, and the mean is unsound if they are the majority.", "By our own rule, a cell is partly crystallised if its cations' strongest Bragg peak is over half a perfect crystal's. Glassy ones have 0.15 to 0.4 of it, and some lie between.", "The hybrid's gaps of these glasses can miss those of real films by about 2 eV either way. Silica's is 9.9 eV against a measured 8.9 (Afanas'ev and Stesmans, 2000).", "The quick quench leaves defects in some films, such as molecules of water, or silicon with under four anions."], "this_stack": {"electron_barrier_ev": 3.359, "hole_barrier_ev": 2.452, "r2scan_gap_at_one_k_point_ev": 2.002}, "mean_of_all_stacks": {"electron_barrier_ev": 2.46, "hole_barrier_ev": 3.351, "percent_with_a_gap": 100.0}, "partly_crystallised": false, "strongest_bragg_peak_of_the_cations": 0.228, "closest_pair_across_without_hydrogen": {"atoms": "Se–O", "angstrom": 3.07}, "hydrogens_on_no_anion": 0, "quench_ps": 13.8, "structure_from_learned_potential": {"lattice_angstrom": [[11.46, 0.0, 0.0], [-5.73, 9.924, 0.0], [0.0, 0.0, 25.798]], "sites_fractional": [["Mo", 0.1679, 0.6642, 0.0614], ["Se", 0.8355, 0.3321, 0.9964], ["Se", 0.8335, 0.331, 0.1253], ["Mo", 0.3331, 0.9963, 0.0607], ["Se", 0.0014, 0.6645, 0.9975], ["Se", 0.0005, 0.6646, 0.1254], ["Mo", 0.1676, 0.1646, 0.0618], ["Se", 0.8336, 0.8315, 0.9975], ["Se", 0.8334, 0.8304, 0.1257], ["Mo", 0.3342, 0.4988, 0.0619], ["Se", 0.9996, 0.1635, 0.9983], ["Se", 0.0008, 0.1649, 0.1254], ["Mo", 0.5009, 0.8311, 0.0611], ["Se", 0.1681, 0.4979, 0.9974], ["Se", 0.1676, 0.4982, 0.1259], ["Mo", 0.5021, 0.3315, 0.0611], ["Se", 0.1671, 0.9987, 0.9973], ["Se", 0.1674, 0.9975, 0.1254], ["Mo", 0.667, 0.6652, 0.0611], ["Se", 0.3355, 0.3323, 0.9984], ["Se", 0.3355, 0.3316, 0.1257], ["Mo", 0.8327, 0.9969, 0.0618], ["Se", 0.4998, 0.664, 0.997], ["Se", 0.5011, 0.6655, 0.1256], ["Mo", 0.6692, 0.1641, 0.0605], ["Se", 0.3338, 0.83, 0.9968], ["Se", 0.3341, 0.8311, 0.1252], ["Mo", 0.8344, 0.4977, 0.0611], ["Se", 0.5014, 0.1644, 0.9968], ["Se", 0.5008, 0.162, 0.1235], ["Mo", 0.0005, 0.8314, 0.0613], ["Se", 0.668, 0.4983, 0.9968], ["Se", 0.6681, 0.4993, 0.1246], ["Mo", 0.0012, 0.332, 0.0615], ["Se", 0.6678, 0.9967, 0.9966], ["Se", 0.6666, 0.9976, 0.1255], ["O", 0.0062, 0.9574, 0.4397], ["O", 0.7757, 0.9516, 0.465], ["O", 0.0585, 0.1816, 0.255], ["Y", 0.8658, 0.4105, 0.6964], ["O", 0.9177, 0.4813, 0.6103], ["Si", 0.768, 0.8234, 0.3086], ["Si", 0.2152, 0.5759, 0.3164], ["O", 0.2845, 0.4118, 0.6634], ["Y", 0.0355, 0.6903, 0.5833], ["Y", 0.9055, 0.3855, 0.8344], ["Si", 0.132, 0.4699, 0.5148], ["O", 0.2573, 0.569, 0.3783], ["O", 0.5404, 0.7214, 0.7696], ["O", 0.8986, 0.5518, 0.8724], ["O", 0.374, 0.2634, 0.4016], ["O", 0.3426, 0.7124, 0.8257], ["O", 0.3483, 0.0769, 0.5974], ["O", 0.5718, 0.9507, 0.8046], ["Si", 0.2759, 0.5494, 0.8333], ["Si", 0.6232, 0.3297, 0.2804], ["O", 0.3603, 0.7011, 0.6378], ["Si", 0.6039, 0.1066, 0.345], ["O", 0.8393, 0.2344, 0.627], ["O", 0.512, 0.3742, 0.8259], ["Si", 0.4093, 0.3446, 0.3453], ["O", 0.7455, 0.171, 0.3743], ["Y", 0.5883, 0.6013, 0.8174], ["O", 0.6099, 0.514, 0.5458], ["O", 0.5333, 0.9528, 0.3258], ["O", 0.8856, 0.8698, 0.2652], ["O", 0.6134, 0.1873, 0.2913], ["O", 0.1766, 0.1488, 0.6351], ["O", 0.9793, 0.9011, 0.7289], ["O", 0.9416, 0.3182, 0.758], ["O", 0.2636, 0.4728, 0.7768], ["O", 0.2582, 0.9989, 0.4255], ["O", 0.1269, 0.4696, 0.8591], ["O", 0.9904, 0.826, 0.8954], ["O", 0.6717, 0.3931, 0.6676], ["O", 0.0679, 0.7648, 0.4635], ["O", 0.2914, 0.2698, 0.3031], ["Y", 0.7004, 0.7611, 0.419], ["Si", 0.5905, 0.3517, 0.7771], ["O", 0.387, 0.8581, 0.5619], ["O", 0.6087, 0.4903, 0.7451], ["Si", 0.1552, 0.2859, 0.3005], ["O", 0.4263, 0.4895, 0.3546], ["Y", 0.9354, 0.929, 0.5229], ["O", 0.1597, 0.7857, 0.6448], ["O", 0.1589, 0.2715, 0.894], ["O", 0.7833, 0.9417, 0.8486], ["O", 0.5137, 0.7454, 0.3729], ["Y", 0.3738, 0.912, 0.6555], ["O", 0.5101, 0.135, 0.3865], ["O", 0.2389, 0.0853, 0.8057], ["Y", 0.5064, 0.0826, 0.5492], ["Si", 0.6962, 0.5328, 0.6895], ["O", 0.0604, 0.8285, 0.3654], ["Y", 0.254, 0.5767, 0.7056], ["Y", 0.4172, 0.395, 0.4885], ["O", 0.5933, 0.0395, 0.6206], ["O", 0.6454, 0.4494, 0.4564], ["O", 0.8008, 0.7092, 0.8334], ["O", 0.0678, 0.57, 0.7177], ["Y", 0.8454, 0.8305, 0.663], ["O", 0.0564, 0.1749, 0.7997], ["O", 0.0866, 0.5925, 0.3108], ["Si", 0.1989, 0.254, 0.6803], ["Si", 0.8698, 0.3427, 0.578], ["O", 0.2834, 0.2314, 0.7276], ["O", 0.9267, 0.8047, 0.5889], ["Y", 0.0799, 0.7703, 0.725], ["Si", 0.4042, 0.5901, 0.3923], ["O", 0.6252, 0.799, 0.2818], ["O", 0.2287, 0.418, 0.4943], ["Si", 0.4616, 0.8019, 0.782], ["O", 0.7866, 0.4472, 0.2818], ["O", 0.8187, 0.0568, 0.7618], ["O", 0.4646, 0.1913, 0.4796], ["O", 0.3764, 0.8028, 0.7318], ["Si", 0.3958, 0.1381, 0.4238], ["O", 0.5534, 0.3673, 0.3262], ["Y", 0.9094, 0.115, 0.3979], ["Si", 0.7527, 0.066, 0.4935], ["O", 0.8634, 0.2053, 0.4656], ["Si", 0.2567, 0.1455, 0.5829], ["Si", 0.3579, 0.7069, 0.5744], ["O", 0.7952, 0.9291, 0.3554], ["O", 0.3565, 0.7051, 0.2929], ["O", 0.859, 0.6312, 0.6974], ["O", 0.7415, 0.3757, 0.7789], ["O", 0.2774, 0.9833, 0.7166], ["O", 0.1993, 0.6045, 0.5545], ["O", 0.7846, 0.9742, 0.6476], ["O", 0.449, 0.6442, 0.5557], ["Si", 0.7249, 0.5593, 0.5019], ["O", 0.8932, 0.5322, 0.4084], ["Si", 0.9689, 0.1941, 0.7546], ["O", 0.0418, 0.7681, 0.8078], ["Y", 0.9315, 0.6384, 0.3352], ["O", 0.6465, 0.625, 0.6593], ["O", 0.5596, 0.3347, 0.2256], ["Y", 0.9942, 0.9506, 0.8078], ["Si", 0.9284, 0.6946, 0.8526], ["Si", 0.0962, 0.8917, 0.4218], ["O", 0.1446, 0.0655, 0.5391], ["O", 0.8725, 0.558, 0.5097], ["O", 0.3585, 0.3056, 0.5669], ["O", 0.1966, 0.4408, 0.2865], ["Si", 0.7462, 0.0682, 0.616], ["O", 0.7789, 0.1715, 0.8486], ["O", 0.4791, 0.5914, 0.4449], ["Y", 0.7119, 0.285, 0.4516], ["O", 0.0786, 0.2401, 0.3542], ["O", 0.387, 0.5173, 0.8604], ["O", 0.7553, 0.6937, 0.3398], ["O", 0.7832, 0.7163, 0.4858], ["O", 0.7345, 0.2815, 0.5417], ["Si", 0.3186, 0.1136, 0.7505], ["Y", 0.4709, 0.512, 0.6077], ["O", 0.0486, 0.214, 0.7001], ["O", 0.0015, 0.3591, 0.5477], ["O", 0.0694, 0.5285, 0.4706], ["Si", 0.5063, 0.803, 0.3149], ["Y", 0.2797, 0.3012, 0.8175], ["O", 0.611, 0.0572, 0.4815], ["Si", 0.9811, 0.5991, 0.4595], ["Si", 0.7332, 0.0378, 0.8161], ["O", 0.7847, 0.0483, 0.5542], ["O", 0.4838, 0.2033, 0.7541], ["H", 0.0763, 0.2104, 0.2194], ["H", 0.8454, 0.4155, 0.2692], ["H", 0.529, 0.2596, 0.202], ["H", 0.9437, 0.9655, 0.2592], ["H", 0.1326, 0.3418, 0.8851], ["H", 0.7815, 0.949, 0.8857], ["H", 0.2189, 0.3096, 0.9235], ["H", 0.078, 0.8507, 0.909]]}, "structure_after_r2scan": {"lattice_angstrom": [[11.46, 0.0, 0.0], [-5.73, 9.924, 0.0], [0.0, 0.0, 25.798]], "sites_fractional": [["Mo", 0.1682, 0.672, 0.0644], ["Se", 0.8354, 0.3392, 0.9992], ["Se", 0.8344, 0.3397, 0.1285], ["Mo", 0.3339, 0.005, 0.0639], ["Se", 0.0021, 0.6723, 0.9999], ["Se", 0.0008, 0.6724, 0.1285], ["Mo", 0.168, 0.1721, 0.0643], ["Se", 0.8344, 0.8395, 0.9993], ["Se", 0.8338, 0.8378, 0.1286], ["Mo", 0.3347, 0.5067, 0.0645], ["Se", 0.9995, 0.1715, 0.0005], ["Se", 0.001, 0.1723, 0.1282], ["Mo", 0.5011, 0.8394, 0.0641], ["Se", 0.1682, 0.5058, 0.9997], ["Se", 0.1682, 0.506, 0.1291], ["Mo", 0.5031, 0.3398, 0.0641], ["Se", 0.1679, 0.0061, 0.9995], ["Se", 0.1674, 0.0052, 0.1285], ["Mo", 0.6679, 0.6727, 0.0636], ["Se", 0.3363, 0.3403, 0.0009], ["Se", 0.3353, 0.3393, 0.1286], ["Mo", 0.8332, 0.0044, 0.0645], ["Se", 0.5007, 0.6728, 0.9995], ["Se", 0.502, 0.6732, 0.1287], ["Mo", 0.6688, 0.1721, 0.0639], ["Se", 0.334, 0.8384, 0.9995], ["Se", 0.3345, 0.8391, 0.1287], ["Mo", 0.835, 0.506, 0.0636], ["Se", 0.5017, 0.1721, 0.9996], ["Se", 0.5011, 0.1709, 0.1277], ["Mo", 0.0009, 0.8391, 0.0639], ["Se", 0.6685, 0.5061, 0.9989], ["Se", 0.6698, 0.5079, 0.1278], ["Mo", 0.0016, 0.34, 0.0643], ["Se", 0.668, 0.0051, 0.9995], ["Se", 0.6674, 0.0054, 0.1289], ["O", 0.9805, 0.9138, 0.4402], ["O", 0.7969, 0.975, 0.4584], ["O", 0.069, 0.2074, 0.2564], ["Y", 0.8629, 0.4012, 0.6965], ["O", 0.9137, 0.4751, 0.6097], ["Si", 0.7994, 0.856, 0.3023], ["Si", 0.2412, 0.605, 0.3131], ["O", 0.2793, 0.3956, 0.6654], ["Y", 0.0307, 0.6859, 0.5811], ["Y", 0.9073, 0.3742, 0.8336], ["Si", 0.1105, 0.4564, 0.5115], ["O", 0.2856, 0.613, 0.3752], ["O", 0.5487, 0.7089, 0.7723], ["O", 0.9054, 0.5421, 0.8729], ["O", 0.3639, 0.2534, 0.4064], ["O", 0.3418, 0.6969, 0.8229], ["O", 0.3424, 0.0708, 0.5873], ["O", 0.571, 0.937, 0.8035], ["Si", 0.2755, 0.5343, 0.8325], ["Si", 0.6118, 0.3415, 0.2828], ["O", 0.3519, 0.6705, 0.6342], ["Si", 0.5816, 0.1104, 0.3418], ["O", 0.8329, 0.2255, 0.6276], ["O", 0.511, 0.3586, 0.8264], ["Si", 0.405, 0.3462, 0.354], ["O", 0.7173, 0.1951, 0.3756], ["Y", 0.5908, 0.5872, 0.8212], ["O", 0.6093, 0.5213, 0.5514], ["O", 0.5607, 0.9687, 0.3211], ["O", 0.9204, 0.9137, 0.2601], ["O", 0.5926, 0.1931, 0.2884], ["O", 0.1788, 0.138, 0.6329], ["O", 0.9806, 0.8917, 0.7285], ["O", 0.9441, 0.3071, 0.7561], ["O", 0.2637, 0.4567, 0.7762], ["O", 0.2462, 0.9979, 0.441], ["O", 0.1264, 0.4552, 0.8578], ["O", 0.0008, 0.8192, 0.8948], ["O", 0.6679, 0.3849, 0.6684], ["O", 0.0683, 0.7528, 0.4715], ["O", 0.2905, 0.28, 0.3098], ["Y", 0.7424, 0.7878, 0.4142], ["Si", 0.5903, 0.3393, 0.7773], ["O", 0.385, 0.8355, 0.5608], ["O", 0.6116, 0.4816, 0.7473], ["Si", 0.1635, 0.3088, 0.3032], ["O", 0.422, 0.4879, 0.3697], ["Y", 0.9295, 0.931, 0.5241], ["O", 0.1609, 0.7698, 0.6427], ["O", 0.1619, 0.2546, 0.8948], ["O", 0.7852, 0.9303, 0.8469], ["O", 0.5474, 0.7549, 0.3635], ["Y", 0.3756, 0.8897, 0.6541], ["O", 0.4538, 0.0935, 0.3753], ["O", 0.2382, 0.069, 0.804], ["Y", 0.4971, 0.0593, 0.5447], ["Si", 0.6957, 0.5253, 0.691], ["O", 0.0867, 0.8213, 0.3712], ["Y", 0.2465, 0.5573, 0.7056], ["Y", 0.4099, 0.4389, 0.4914], ["O", 0.5895, 0.0239, 0.6175], ["O", 0.6268, 0.457, 0.4583], ["O", 0.8043, 0.698, 0.8358], ["O", 0.065, 0.5594, 0.7182], ["Y", 0.8442, 0.823, 0.6632], ["O", 0.0551, 0.1622, 0.7994], ["O", 0.1095, 0.6157, 0.3052], ["Si", 0.1958, 0.2362, 0.6798], ["Si", 0.8623, 0.3343, 0.5789], ["O", 0.2816, 0.2139, 0.7264], ["O", 0.9279, 0.8033, 0.5893], ["Y", 0.0795, 0.7605, 0.7233], ["Si", 0.4253, 0.621, 0.393], ["O", 0.6556, 0.8236, 0.2739], ["O", 0.2084, 0.4127, 0.4862], ["Si", 0.4655, 0.7861, 0.7808], ["O", 0.7762, 0.4555, 0.2814], ["O", 0.8168, 0.044, 0.7602], ["O", 0.4835, 0.1801, 0.4739], ["O", 0.3848, 0.7842, 0.7283], ["Si", 0.3853, 0.1263, 0.4246], ["O", 0.5511, 0.3744, 0.3333], ["Y", 0.8877, 0.1485, 0.3885], ["Si", 0.7587, 0.0736, 0.4906], ["O", 0.8574, 0.2192, 0.4636], ["Si", 0.2543, 0.1451, 0.5775], ["Si", 0.3421, 0.6797, 0.5711], ["O", 0.8185, 0.9577, 0.3499], ["O", 0.3832, 0.7259, 0.2863], ["O", 0.8588, 0.6221, 0.6971], ["O", 0.7417, 0.3633, 0.7785], ["O", 0.2827, 0.9686, 0.7149], ["O", 0.1835, 0.5934, 0.5497], ["O", 0.7859, 0.9662, 0.6433], ["O", 0.418, 0.6001, 0.5509], ["Si", 0.7123, 0.563, 0.504], ["O", 0.8847, 0.5463, 0.4063], ["Si", 0.9676, 0.1803, 0.7538], ["O", 0.042, 0.7554, 0.8063], ["Y", 0.9489, 0.6495, 0.332], ["O", 0.6452, 0.6185, 0.6621], ["O", 0.547, 0.3561, 0.2295], ["Y", 0.9937, 0.9371, 0.8075], ["Si", 0.9339, 0.6847, 0.853], ["Si", 0.0956, 0.8764, 0.4282], ["O", 0.1358, 0.0701, 0.5354], ["O", 0.853, 0.5474, 0.5084], ["O", 0.352, 0.3071, 0.5643], ["O", 0.2222, 0.4655, 0.2873], ["Si", 0.7449, 0.0605, 0.6133], ["O", 0.7798, 0.1597, 0.8468], ["O", 0.4928, 0.6396, 0.4484], ["Y", 0.7047, 0.2977, 0.4572], ["O", 0.0746, 0.2697, 0.3544], ["O", 0.3851, 0.5021, 0.8606], ["O", 0.7925, 0.7273, 0.3326], ["O", 0.7727, 0.7202, 0.4894], ["O", 0.7265, 0.2727, 0.5435], ["Si", 0.3195, 0.0981, 0.7491], ["Y", 0.4652, 0.4994, 0.6126], ["O", 0.0445, 0.193, 0.6992], ["O", 0.9923, 0.3455, 0.5486], ["O", 0.0377, 0.505, 0.4686], ["Si", 0.5344, 0.8201, 0.3081], ["Y", 0.2792, 0.2854, 0.8169], ["O", 0.6107, 0.0457, 0.4795], ["Si", 0.9658, 0.5926, 0.4598], ["Si", 0.7326, 0.0248, 0.8148], ["O", 0.7894, 0.0498, 0.5512], ["O", 0.4843, 0.1916, 0.7534], ["H", 0.0816, 0.2402, 0.2213], ["H", 0.8233, 0.4318, 0.2561], ["H", 0.4816, 0.2736, 0.213], ["H", 0.9761, 0.0111, 0.2565], ["H", 0.1309, 0.3203, 0.8859], ["H", 0.7808, 0.9333, 0.8841], ["H", 0.2248, 0.2985, 0.9231], ["H", 0.0926, 0.8483, 0.9044]]}, "definitions": "The barrier for holes is the channel's valence edge less the insulator's, and that for electrons is the insulator's conduction edge less the channel's. By our own rule, the glass's valence edge passes over one filled level for every 20 anions, which in oxides usually puts it 0.2 to 0.7 eV under the highest, and with nitrogen can put it further. Its conduction edge passes over up to as many empty levels that are spread over fewer than ten atoms.", "run_times": ["r²SCAN and HSE06 on the channel in our DFT code, 2 runs (3 to 12 atoms): 10 to 58 s each on 16 vCPUs (AMD EPYC).", "melt, quench and vibrations of the glass with PET-MAD, 6 runs (112 atoms): 1,840 to 2,457 s each on 4 vCPUs (AMD EPYC).", "r²SCAN relaxation of the glass in our DFT code, 6 runs (112 atoms): 93 to 392 s each on 16 vCPUs (AMD EPYC, Intel Xeon).", "levels of the glass in our DFT code, once with HSE06 and twice with dielectric-dependent PBE0, 6 runs (112 atoms): 180 to 493 s each on 16 vCPUs (AMD EPYC, Intel Xeon).", "melt and quench of the film with PET-MAD, 16 runs (138 atoms): 1,823 to 3,095 s each on 4 vCPUs (AMD EPYC).", "relaxation of the sheet on the film with PET-MAD and D3, 16 runs (174 atoms): 323 to 817 s each on 4 vCPUs (AMD EPYC, Intel Xeon).", "r²SCAN+rVV10 relaxation of the stack in our DFT code, 16 runs (174 atoms): 88 to 236 s each on 16 vCPUs (AMD EPYC, Intel Xeon)."]}